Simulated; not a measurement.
{"formula": "LaPd3S4", "space_group": "Pm-3n", "property": "shifts of the vibrations at Γ with pressure", "method": {"name": "harmonic modes at Γ, from force constants by perturbation theory in r²SCAN, in cells with 2% less and more volume, with the shape and atoms relaxed", "program": "The DFT code, with our own scripts for the modes and their slopes", "known_error": "In our only test on a metal, Sb, the slope was nearly twice the measured one, while in 14 insulators without moments, half of 62 measured slopes, all under 10 cm⁻¹ per GPa, were met within 0.4."}, "notes": ["A Grüneisen parameter is −d ln ν/d ln V, and a slope is that times the frequency over the bulk modulus, both at zero pressure and 0 K.", "In our tests, two codes' Grüneisen parameters differed by up to 0.15 for lines above 170 cm⁻¹, and mostly by up to 0.4 for those from 90 to 150, and none under 90 was compared. For a line near 90 cm⁻¹ that pressure softens fast, they were −5.9 and −4.4.", "In our tests on 20 non-magnetic metals in r²SCAN, 1.5 times the k-points along each axis changed the highest line's Grüneisen parameter by 3% or less in 18, and by 10 and 14% in the other two.", "The k-points can move a metal's low modes far: in our tests a denser mesh raised one by half in one metal, and made a large imaginary one real in another."], "caution": "Some of these results are doubtful; see the notes after them.", "structure": {"cell": {"a": 6.767}, "sites": [["La", "2a", 0, 0, 0], ["Pd", "6c", 0.25, 0, 0.5], ["S", "8e", 0.25, 0.25, 0.25]], "relaxed_in": "r²SCAN", "starting_structure": "a calculated one from the Materials Project"}, "values": {"highest_mode_slope_cm-1_per_GPa": 5.2, "highest_mode_gruneisen_parameter": 1.64, "least_gruneisen_parameter_of_modes_from_50_cm-1": -0.8, "modes": [{"frequency_cm-1": 54, "symmetry": "A2g", "allowed_in": "neither Raman nor infrared", "gruneisen_parameter": -0.8, "slope_cm-1_per_GPa": -0.4, "kinetic_energy_and_motion": "Pd 100%"}, {"frequency_cm-1": 70, "symmetry": "Eg", "allowed_in": "Raman", "gruneisen_parameter": 1.0, "slope_cm-1_per_GPa": 0.7, "kinetic_energy_and_motion": "Pd 98%"}, {"frequency_cm-1": 74, "symmetry": "T1u", "allowed_in": "infrared", "gruneisen_parameter": 0.1, "slope_cm-1_per_GPa": 0.0, "kinetic_energy_and_motion": "La 65%, Pd 25%"}, {"frequency_cm-1": 94, "symmetry": "T1g", "allowed_in": "neither Raman nor infrared", "gruneisen_parameter": 0.1, "slope_cm-1_per_GPa": 0.1, "kinetic_energy_and_motion": "Pd 74%, S 26%"}, {"frequency_cm-1": 108, "symmetry": "T1u", "allowed_in": "infrared", "gruneisen_parameter": 0.1, "slope_cm-1_per_GPa": 0.1, "kinetic_energy_and_motion": "Pd 97%"}, {"frequency_cm-1": 121, "symmetry": "T2u", "allowed_in": "neither Raman nor infrared", "gruneisen_parameter": 2.0, "slope_cm-1_per_GPa": 2.2, "kinetic_energy_and_motion": "La 98%"}, {"frequency_cm-1": 129, "symmetry": "T2g", "allowed_in": "Raman", "gruneisen_parameter": 1.9, "slope_cm-1_per_GPa": 2.3, "kinetic_energy_and_motion": "Pd 81%, S 19%"}, {"frequency_cm-1": 164, "symmetry": "T2u", "allowed_in": "neither Raman nor infrared", "gruneisen_parameter": 1.8, "slope_cm-1_per_GPa": 2.7, "kinetic_energy_and_motion": "Pd 96%"}, {"frequency_cm-1": 216, "symmetry": "A2u", "allowed_in": "neither Raman nor infrared", "gruneisen_parameter": 1.99, "slope_cm-1_per_GPa": 4.0, "kinetic_energy_and_motion": "S 100%"}, {"frequency_cm-1": 252, "symmetry": "T1g", "allowed_in": "neither Raman nor infrared", "gruneisen_parameter": 1.84, "slope_cm-1_per_GPa": 4.3, "kinetic_energy_and_motion": "S 85%"}, {"frequency_cm-1": 258, "symmetry": "Eu", "allowed_in": "neither Raman nor infrared", "gruneisen_parameter": 1.91, "slope_cm-1_per_GPa": 4.6, "kinetic_energy_and_motion": "S 100%; stretches Pd–S"}, {"frequency_cm-1": 263, "symmetry": "T1u", "allowed_in": "infrared", "gruneisen_parameter": 1.83, "slope_cm-1_per_GPa": 4.5, "kinetic_energy_and_motion": "S 87%"}, {"frequency_cm-1": 290, "symmetry": "T2g", "allowed_in": "Raman", "gruneisen_parameter": 1.91, "slope_cm-1_per_GPa": 5.1, "kinetic_energy_and_motion": "S 81%, Pd 19%; stretches Pd–S"}, {"frequency_cm-1": 299, "symmetry": "T2u", "allowed_in": "neither Raman nor infrared", "gruneisen_parameter": 1.96, "slope_cm-1_per_GPa": 5.4, "kinetic_energy_and_motion": "S 98%; stretches Pd–S"}, {"frequency_cm-1": 308, "symmetry": "T1g", "allowed_in": "neither Raman nor infrared", "gruneisen_parameter": 1.96, "slope_cm-1_per_GPa": 5.6, "kinetic_energy_and_motion": "S 89%; stretches Pd–S"}, {"frequency_cm-1": 317, "symmetry": "A2g", "allowed_in": "neither Raman nor infrared", "gruneisen_parameter": 1.21, "slope_cm-1_per_GPa": 3.5, "kinetic_energy_and_motion": "S 100%"}, {"frequency_cm-1": 321, "symmetry": "T1u", "allowed_in": "infrared", "gruneisen_parameter": 1.93, "slope_cm-1_per_GPa": 5.8, "kinetic_energy_and_motion": "S 78%, Pd 22%; stretches Pd–S"}, {"frequency_cm-1": 342, "symmetry": "Eg", "allowed_in": "Raman", "gruneisen_parameter": 1.64, "slope_cm-1_per_GPa": 5.2, "kinetic_energy_and_motion": "S 98%; stretches Pd–S"}], "bulk_modulus_GPa": 108}, "ground_state": {"method": "r²SCAN", "program": "dft", "energy_above_hull_meV_per_atom": 0, "magnetic_order": "none"}, "notes_on_the_results": {"notes": ["If it's really a metal, free electrons largely hide the infrared lines.", "A separate calculation of its harmonic spectrum, by frozen waves, found no imaginary mode at its own wavevectors."]}, "run_times": {"this_property": ["r²SCAN relaxation in a fixed cell, 3 runs (16 atoms, 500 k-points, 1 step): 10 s each on 16 vCPUs (AMD EPYC), summing to 30 s.", "r²SCAN DFPT Γ-point phonons with their ground state, 3 runs (16 atoms, 500 k-points): 23 to 27 min each on 16 vCPUs (AMD EPYC), summing to 75 min.", "Together these used 20 vCPU-hours."]}}